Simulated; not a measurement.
{"fragment": "(CH3)2NNH2", "formula": "C2H8N2", "covered_by": "hfac*, 3 in the cell, or 1.9 a nm²", "abbreviations": {"hfac": "hexafluoroacetylacetonate, C5HO2F6"}, "face": "Ir(111)", "about": "Part of a network of reactions for the thermal atomic layer deposition of Ir on itself. The slab was cut from the crystal at rev-vdW-DF2's lattice (a = 3.859 Å), and is 11.1 Å thick, with its lowest 67% of atoms held. In rev-vdW-DF2's tests of this slab with Cl, CO and an adatom, a finer k-mesh than the energies' moved an energy of adsorption by up to 0.02 eV (1.0%), a wider cell (where the site was the same) by 0.05 eV (2.3%), and more held layers by 0.06 eV (2.9%), where the percentages are of those energies' mean size.", "method": "Plane-wave PAW DFT in our DFT code. rev-vdW-DF2 made the structures and vibrations, from starts that learned potentials proposed, and r²SCAN+rVV10, optB88-vdW and RPBE are single points on those structures. optB88-vdW is close kin to rev-vdW-DF2, so their agreement shows little. RPBE has no dispersion, so it binds large fragments too weakly, to the slab and to each other. A star marks what is adsorbed. Energies are electronic, with no zero-point energy unless they say so. PET-MAD ran with D3 dispersion. The slab is Ir150, with its lowest 100 atoms held, in a cell of 1.61 nm² by 30 Å, with a dipole correction. Its k-mesh is 2×2 shifted for structures and 3×3 shifted for energies, which are extrapolated from a Gaussian smearing of 0.2 eV. Each energy had a search for lower electronic states. rev-vdW-DF2's also tested for a magnet, and the other methods have spin only where it found one. In a bond or a structure the slab's atoms are marked (s) and the layer's (l), and z is from the slab's highest atom under the layer alone. Atoms count as bonded within 1.22 times the sum of their covalent radii plus 0.1 Å, and hollows of different stacking aren't told apart. Wavenumbers are with the slab held still, so by the reduced mass the stretch of a bond to one of its atoms is too low, by up to about half where that atom is much the lighter. The layer is held still too, so the stretch of a heavy atom's bond to one of its light atoms can be several times too low. The layer's copies are spectators, and whatever the equation names is added to them. Every structure has that same count, which stay whole on the slab but are arranged anew, and its energy is taken against the layer alone, as its own search arranged it, which needn't be the lowest way. What is added can squeeze the spectators into the rest of a small cell, which can cost more than on a wide face at this coverage. Only a metal atom that is added, bare or in a complex, may bond to spectators, and not if one of its ligands is their like. Any other bond to one counts as another species, and so as another step. Whether such a layer would form, or last at a process's temperature, isn't tested here.", "the_layer_alone_in_rev-vdW-DF2": {"copies_by_their_bonds": {"C to 1 Ir (×2); O to 1 Ir (×2)": 3}}, "known_errors": ["Against 9 binding energies of H, O and small molecules on Ru, Rh and Ir, derived from measurements, the mean absolute error was 0.33 eV (29% of the mean size) in rev-vdW-DF2, 0.49 (43%) in r²SCAN+rVV10, 0.33 (29%) in optB88-vdW and 0.29 (25%) in RPBE. In rev-vdW-DF2, all of them were too strong. RPBE's error is mostly that of NH₃ and two alkanes, which it binds too weakly or not at all. In rev-vdW-DF2, 7 differences between them of over 0.2 eV (0.61 on average) were 25% off, and 100% had the right sign. So rev-vdW-DF2 missed our pass mark (0.2 eV and 25%, with differences under 50% off and 85% right in sign). Trends between faces are barely tested. No measured case had a halogen, a precursor or a large ligand, or was on Mo or a compound.", "That check is of clean faces. Among spectators only two values were checked, water's binding among O on Ru and CO's barrier to burning among O on Rh (with 0.44 of a layer, against the measured 0.5), and the mean absolute error was 0.18 eV (20% of the mean size) in rev-vdW-DF2, 0.33 (37%) in r²SCAN+rVV10, 0.18 (21%) in optB88-vdW and 0.27 (30%) in RPBE. These are too few for a pass.", "A lower arrangement may exist. A fragment that is no step's reactant has seldom had such a start.", "Of 161 random states and tops on covered faces, a search twice as long from another seed found one lower by over 0.1 eV for 29 (18%), by 1.12 eV at most, and only a higher one for 25. It found one for 1 of the 2 that had none.", "In 14 random cases with no spin in the narrower cells, VASP's r²SCAN+rVV10 gave the saddles' heights over their two ends within 0.008 eV of this program's on average (1.0% of their mean size), and 0.04 eV at worst."], "search": "The learned potential PET-MAD relaxed 73 starts, and then 32 changes to the lowest. Another learned potential relaxed the lowest again. DFT relaxed 4 of the proposed structures.", "reaction": "(CH3)2NNH2(g) → (CH3)2NNH2*", "its_energy_eV": {"covered": {"rev-vdW-DF2": -2.2, "r²SCAN+rVV10": -2.64, "optB88-vdW": -2.32, "RPBE": -0.21, "range": "2.43 eV, 132% of their mean size (0.44 eV without RPBE)", "signs": "agree"}, "clean": {"rev-vdW-DF2": -1.85, "r²SCAN+rVV10": -2.19, "optB88-vdW": -1.83, "RPBE": -0.47}}, "rise_from_the_clean_face_eV": {"rev-vdW-DF2": -0.35, "r²SCAN+rVV10": -0.45, "optB88-vdW": -0.5, "RPBE": 0.26, "range": "0.76 eV, 195% of their mean size (0.15 eV without RPBE)", "signs": "differ, but only by RPBE's"}, "in_rev-vdW-DF2": {"bonded": "N to 1 Ir (×2)", "bonded_on_the_clean_face": "N to 1 Ir (×2)", "bonds_to_the_slab_Å": {"N5–Ir(s)": [2.22], "N10–Ir(s)": [2.13]}, "own_bonds_Å": {"C1–N5": 1.49, "N5–C6": 1.49, "N5–N10": 1.5}, "bader_charge_e": 0.46, "bader_charges_e": {"C1": 0.26, "N5": -0.63, "C6": 0.26, "N10": -0.68}, "work_function_eV": {"the_layer_alone": 6.14, "with_it": 5.43}, "wavenumbers_cm-1": "118 140 149 234 246 305 335 393 436 448 561 689 727 891 962 1074 1088 1127 1175 1188 1281 1377 1400 1404 1419 1432 1440 1555 2897 2929 2970 3029 3063 3069 3133 3334", "to_the_nearest_spectators_Å": ["H12–O(l) 2.00", "H3–F(l) 2.26", "H2–F(l) 2.50"], "structure_Å": "C1 0.00 0.00 2.80; H2 -0.96 0.04 2.26; H3 0.38 -1.03 2.80; H4 -0.13 0.35 3.84; N5 1.00 0.85 2.11; C6 2.24 0.86 2.93; H7 3.00 1.47 2.43; H8 2.03 1.24 3.94; H9 2.60 -0.18 2.98; N10 0.44 2.24 2.01; H11 -0.38 2.31 2.62; H12 1.15 2.94 2.30; Ir(s) 1.35 0.33 -0.02; Ir(s) 0.00 2.65 -0.04; O(l) 1.94 4.73 1.87; F(l) 0.48 -3.19 3.46; F(l) -2.80 1.54 3.03"}, "notes": ["Some of the clean face's values are from a cell of another width."], "run_times": ["a search for a fragment's layers with the learned potential PET-MAD (234 atoms): 5,997 s on 16 vCPUs (AMD EPYC).", "anneals by molecular dynamics, and relaxations with a learned potential, and not DFT (192 atoms): 169 s on one shared H100.", "relaxations with a learned potential, and not DFT, 2 runs (192 to 204 atoms): 1 to 3 s each on one shared H100.", "rev-vdW-DF2 relaxation of a slab in our DFT code, 8 runs (192 to 204 atoms): 363 to 771 s each on 16 vCPUs (AMD EPYC, Intel Xeon).", "a run of our DFT code that needed more memory, 2 runs (192 atoms): 425 to 481 s each on 16 vCPUs (AMD EPYC).", "a run of our DFT code that needed more memory (192 atoms): 1,212 s on 32 vCPUs (AMD EPYC).", "rev-vdW-DF2 single point on a slab in our DFT code, with a search for lower electronic states (192 atoms): 1,584 s on 60 vCPUs (Intel Xeon).", "a search for a fragment's poses with the learned potential PET-MAD (162 atoms): 706 s on 16 vCPUs (Intel Xeon).", "a search for a fragment's poses among spectators with the learned potential PET-MAD (204 atoms): 990 s on 16 vCPUs (AMD EPYC).", "rev-vdW-DF2 single point on a slab in our DFT code, with a search for lower electronic states, 2 runs (192 to 204 atoms): 821 to 1,171 s each on 32 vCPUs (AMD EPYC).", "r²SCAN+rVV10 single point on a slab in our DFT code, with a search for lower electronic states (192 atoms): 1,039 s on 16 vCPUs (AMD EPYC).", "optB88-vdW single point on a slab in our DFT code, with a search for lower electronic states (192 atoms): 357 s on 16 vCPUs (AMD EPYC).", "RPBE single point on a slab in our DFT code, with a search for lower electronic states (192 atoms): 304 s on 16 vCPUs (AMD EPYC).", "rev-vdW-DF2 single point on a slab in our DFT code, with a search for lower electronic states (192 atoms): 203 s on 16 vCPUs (AMD EPYC).", "rev-vdW-DF2 force constants of an adsorbate by finite differences in our DFT code, 2 runs (204 atoms): 2,966 to 4,279 s each on 16 vCPUs (Intel Xeon).", "r²SCAN+rVV10 single point on a slab in our DFT code, with a search for lower electronic states (204 atoms): 599 s on 32 vCPUs (Intel Xeon).", "optB88-vdW single point on a slab in our DFT code, with a search for lower electronic states (204 atoms): 172 s on 32 vCPUs (AMD EPYC).", "RPBE single point on a slab in our DFT code, with a search for lower electronic states (204 atoms): 147 s on 32 vCPUs (AMD EPYC)."]}